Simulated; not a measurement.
{"formula": "YHBr2", "space_group": "R3m", "property": "Bader charges", "method": {"name": "r²SCAN+rVV10, with Bader's analysis of the density", "program": "our DFT code", "known_error": "In our tests on over 100 crystals, our DFT code's and VASP's mean charges of an element differed by 0.01 e in the median, and by about 0.3 e at most, in perchlorates, where our DFT code's match a calculation with all the electrons."}, "notes": ["A Bader charge is not an oxidation state: in a salt it's usually smaller, and in an alloy it also counts how the atoms share the space.", "Our own script averages the atoms' charges, and gives any maximum of the density on a bond between two like atoms of a non-metal or metalloid to those atoms.", "The remaining notes are on the crystal's structure and ground state.", "The gap of a halide in r²SCAN+rVV10 is typically 25 to 35% too narrow, by our tests."], "structure": {"cell": {"a": 3.816, "c": 21.022}, "sites": [["Y", "3a", 0, 0, 0], ["H", "3a", 0, 0, 0.3333], ["Br", "3a", 0, 0, 0.5758], ["Br", "3a", 0, 0, 0.7575]], "relaxed_in": "r²SCAN+rVV10", "starting_structure": "a calculated one from the Alexandria database"}, "values": {"mean_charges_e": {"Y": 2.01, "H": -0.64, "Br": -0.68}, "mean_basin_volumes_Å3": {"Y": 13.8, "H": 7.7, "Br": 33.4}}, "ground_state": {"method": "r²SCAN+rVV10", "program": "our DFT code", "energy_above_hull_meV_per_atom": 0, "magnetic_order": "none"}, "run_times": {"this_property": ["Our DFT code, r²SCAN+rVV10 single point with Bader charges (4 atoms, 500 k-points): 16 s on 4 vCPUs (Intel Xeon)."]}}